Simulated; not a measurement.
{"formula": "La4PtO7", "space_group": "C2/m", "property": "Bader charges", "method": {"name": "r²SCAN, with Bader's analysis of the density", "program": "our DFT code", "known_error": "In our tests on over 100 crystals, our DFT code's and VASP's mean charges of an element differed by 0.01 e in the median, and by about 0.3 e at most, in perchlorates, where our DFT code's match a calculation with all the electrons."}, "notes": ["Sites are numbered by element in the order of the structure's list, and are given only where an element's atoms differ by 0.05 e or more.", "A Bader charge is not an oxidation state: in a salt it's usually smaller, and in an alloy it also counts how the atoms share the space.", "Our own script averages the atoms' charges, and gives any maximum of the density on a bond between two like atoms of a non-metal or metalloid to those atoms.", "The values leave out spin–orbit coupling."], "caution": "The crystal's structure or ground state is in some doubt; see the notes after the results.", "structure": {"cell": {"a": 13.441, "b": 4.053, "c": 9.372, "beta": 132.99}, "sites": [["La", "4i", 0.2497, 0, 0.8395], ["La", "4i", 0.4159, 0, 0.6142], ["Pt", "2a", 0, 0, 0], ["O", "2b", 0, 0.5, 0], ["O", "4i", 0.0893, 0, 0.891], ["O", "4i", 0.2022, 0, 0.5525], ["O", "4i", 0.3693, 0, 0.3067]], "relaxed_in": "r²SCAN", "starting_structure": "a calculated one, made by putting other elements into a structure from the Materials Project or the Crystallography Open Database and relaxing it with the learned potential PET-OMat"}, "values": {"mean_charges_e": {"La": 2.1, "Pt": 0.75, "O": -1.31}, "charges_of_unlike_sites_e": {"La1": 2.07, "La2": 2.13, "O1": -1.18, "O2": -1.26, "O3": -1.36, "O4": -1.37}, "mean_basin_volumes_Å3": {"La": 18.3, "Pt": 19.3, "O": 13.4}}, "ground_state": {"method": "r²SCAN", "program": "our DFT code", "energy_above_hull_meV_per_atom": 14, "magnetic_order": "none"}, "notes_on_the_results": {"notes": ["The remaining notes are on the crystal's structure and ground state.", "The crystal lies 14 meV per atom above another structure of this formula, one built by analogy in space group P-1.", "In our tests on compounds of Rh, Ir, Pd, Pt or Au with oxygen or a halogen, so narrow a gap in r²SCAN was typically 45 to 65% narrower than HSE06's, which may itself be too wide."]}, "run_times": {"this_property": ["Our DFT code, r²SCAN single point with Bader charges (12 atoms, 192 k-points): 25 s on 4 vCPUs (AMD EPYC)."]}}